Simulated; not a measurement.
{"formula": "La8Ir5Cu", "space_group": "I-4", "property": "relaxed structure and formation energy", "method": {"name": "r²SCAN", "program": "our DFT code", "known_error": "On alloys and other crystals with few anions or none in our tests, it missed measured formation enthalpies by 0.05 eV per atom and volumes by 1.5% on average. Its competing phases and elements may have used any of our builds. Put on one zero, their energies agreed within 0.13 meV per atom in nine of ten, but about one magnetic run in fifty ended in another state."}, "notes": ["A learned potential took the relaxation's first steps, and DFT finished it. No distortion of lower symmetry was looked for, except any that an order of spins or orbitals brings, so the crystal may be unstable against one.", "The values with spin–orbit coupling rest on a further run, with no atom moved. All the others leave it out. In our tests on six compounds, our DFT code and VASP differed by 0.01 eV per atom on average in the coupling's effect on the formation energy.", "The hull is built from a list of measured and predicted phases of these elements, in the same method. Most of those were relaxed by a learned potential and then loosely by DFT, which in a few left the potential's cell as it was.", "In our tests the cohesive energies of 22 transition metals missed by 0.4 eV per atom on average, and a compound carries its elements' errors in proportion.", "The states at the Fermi level are averaged over about 0.1 eV.", "A label such as La1 counts that element's sites, in the structure's order.", "The formation energy is relative to double hcp La, fcc Ir and fcc Cu.", "Our list of phases has no other structure of this formula, so none was compared."], "values": {"formation_energy_eV_per_atom": -0.677, "energy_above_hull_meV_per_atom": 9, "cohesive_energy_eV_per_atom": 5.75, "band_gap_eV": 0.0, "states_at_fermi_level_per_eV_per_atom": 0.23, "unenhanced_sommerfeld_coefficient_mJ_per_K2_per_mol_of_atoms": 0.53, "density_g_per_cm3": 9.64, "volume_Å3_per_atom": 26.29, "magnetic_order": "none", "formation_energy_with_spin_orbit_eV_per_atom": -0.644, "band_gap_with_spin_orbit_eV": 0.0, "states_at_fermi_level_with_spin_orbit_per_eV_per_atom": 0.27, "dimensions_of_bonding": 3, "is_polar": false, "nearest_neighbours_Å": {"La–Ir": 2.83, "La–Cu": 2.97}, "neighbours": {"La1": "5 Ir (3 at 2.85 to 2.91 and 2 at 3.35 to 3.54 Å), 1 Cu at 3.44 Å and 5 La at 3.60 to 4.00 Å", "La2": "5 Ir (2 at 2.83 to 2.86 and 3 at 3.35 to 3.39 Å), 1 Cu at 2.97 Å and 9 La at 3.56 to 4.22 Å", "Ir1": "8 La (4 at 2.86 and 4 at 3.39 Å)", "Ir2": "8 La (4 at 2.83 to 2.91 and 4 at 3.35 to 3.54 Å)", "Cu": "8 La (4 at 2.97 and 4 at 3.44 Å)"}, "lowest_mixture_of_other_formulas": [{"formula": "La5Ir3", "space_group": "P4/ncc", "share_of_atoms": 0.648, "formation_energy_eV_per_atom": -0.729, "structure_is_from": "the Materials Project"}, {"formula": "La4Ir3", "space_group": "I-43d", "share_of_atoms": 0.267, "formation_energy_eV_per_atom": -0.76, "structure_is_by_analogy": true}, {"formula": "LaCu5", "space_group": "P6/mmm", "share_of_atoms": 0.086, "formation_energy_eV_per_atom": -0.137, "structure_is_from": "the Materials Project"}], "energy_above_that_mixture_meV_per_atom": 9}, "structure": {"cell": {"a": 9.071, "c": 8.948}, "sites": [["La", "8g", 0.0559, 0.302, 0.9269], ["La", "8g", 0.0607, 0.1864, 0.3227], ["Ir", "2a", 0, 0, 0], ["Ir", "8g", 0.1341, 0.2458, 0.624], ["Cu", "2c", 0, 0.5, 0.25]], "relaxed_in": "r²SCAN", "before_relaxation": {"source": "a calculated one from the Alexandria database", "space_group": "I-4", "cell": {"a": 9.089, "c": 8.983}, "sites": [["La", "8g", 0.0582, 0.3037, 0.9282], ["La", "8g", 0.0615, 0.1845, 0.3203], ["Ir", "2a", 0, 0, 0], ["Ir", "8g", 0.1329, 0.2467, 0.6235], ["Cu", "2c", 0, 0.5, 0.25]]}}, "notes_on_the_results": {"notes": ["No lower state came from starting with parallel spins."]}, "run_times": {"relaxation_and_ground_state": ["The learned potential PET-MAD, first guess at the structure, which DFT may not use (14 atoms): 16 s on 4 vCPUs (AMD EPYC).", "Our DFT code, r²SCAN single point, 5 runs (14 atoms): from 17 s (3×3×3 k-mesh, spin-polarised) to 96 s (96 k-points, spin-polarised, light settings) on 4 vCPUs, summing to 4.0 min.", "Our DFT code, r²SCAN relaxation (14 atoms, 108 k-points, 6 steps): 78 s on 4 vCPUs (Intel Xeon 6975P-C).", "Our DFT code, r²SCAN single point with band energies (14 atoms, 108 k-points, bands at 87 k-points): 1.8 min on 4 vCPUs (Intel Xeon 6975P-C).", "Our DFT code, r²SCAN single point with density of states (14 atoms, 4×4×4 k-mesh, 8×8×8 k-mesh for the density of states): 40 s on 4 vCPUs (AMD EPYC 9R45).", "Our DFT code, r²SCAN+SOC single point with density of states (14 atoms, 4×4×4 k-mesh, 8×8×8 k-mesh for the density of states): 7 s on one H100 GPU.", "Together these used 32 vCPU-minutes and 7 s of an H100."]}}